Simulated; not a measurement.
{"formula": "NbVO5", "space_group": "Pnma", "property": "shifts of the vibrations at Γ with pressure", "method": {"name": "harmonic modes at Γ, from force constants by perturbation theory in r²SCAN, in cells with 2% less and more volume, with the shape and atoms relaxed", "program": "The DFT code, with our own scripts for the modes and their slopes", "known_error": "In our tests on 14 insulators without moments, half of 62 measured slopes, all under 10 cm⁻¹ per GPa, were met within 0.4, and nine in ten within 1.1."}, "notes": ["A Grüneisen parameter is −d ln ν/d ln V, and a slope is that times the frequency over the bulk modulus, both at zero pressure and 0 K.", "A line whose frequency is imaginary or zero is given no shift.", "Under 50 cm⁻¹ neither a Grüneisen parameter nor a slope counts as a value, since a small error in the forces can change them much.", "In our tests, two codes' Grüneisen parameters differed by up to 0.15 for lines above 170 cm⁻¹, and mostly by up to 0.4 for those from 90 to 150, and none under 90 was compared. For a line near 90 cm⁻¹ that pressure softens fast, they were −5.9 and −4.4.", "Polar modes are taken at their transverse frequencies.", "A negative frequency is an imaginary one.", "The remaining notes are on the crystal's structure and ground state.", "In our tests on thirteen oxides of pentavalent V, the gap in r²SCAN was from 13% narrower than the measured one to 30% wider, and more often wider."], "caution": "Some of these results are doubtful; see the notes after them.", "values": {"highest_mode_slope_cm-1_per_GPa": null, "highest_mode_gruneisen_parameter": null, "least_gruneisen_parameter_of_modes_from_50_cm-1": null, "modes": [{"frequency_cm-1": -39, "symmetry": "Au", "allowed_in": "neither Raman nor infrared", "gruneisen_parameter": null, "slope_cm-1_per_GPa": null, "kinetic_energy_and_motion": "O 49%, Nb 46%"}, {"frequency_cm-1": -26, "symmetry": "B2u", "allowed_in": "infrared", "gruneisen_parameter": null, "slope_cm-1_per_GPa": null, "kinetic_energy_and_motion": "O 97%"}, {"frequency_cm-1": 22, "symmetry": "Au", "allowed_in": "neither Raman nor infrared", "gruneisen_parameter": null, "slope_cm-1_per_GPa": null, "kinetic_energy_and_motion": "O 58%, Nb 40%"}, {"frequency_cm-1": 51, "symmetry": "B2u", "allowed_in": "infrared", "gruneisen_parameter": null, "slope_cm-1_per_GPa": null, "kinetic_energy_and_motion": "Nb 47%, O 44%"}, {"frequency_cm-1": 62, "symmetry": "B2g", "allowed_in": "Raman", "gruneisen_parameter": null, "slope_cm-1_per_GPa": null, "kinetic_energy_and_motion": "O 85%; turns VO₄ groups"}, {"frequency_cm-1": 68, "symmetry": "Au", "allowed_in": "neither Raman nor infrared", "gruneisen_parameter": null, "slope_cm-1_per_GPa": null, "kinetic_energy_and_motion": "O 77%, V 19%"}, {"frequency_cm-1": 76, "symmetry": "B3u", "allowed_in": "infrared", "gruneisen_parameter": null, "slope_cm-1_per_GPa": null, "kinetic_energy_and_motion": "Nb 44%, O 37%, V 18%"}, {"frequency_cm-1": 78, "symmetry": "B1g", "allowed_in": "Raman", "gruneisen_parameter": null, "slope_cm-1_per_GPa": null, "kinetic_energy_and_motion": "O 100%; turns VO₄ groups"}, {"frequency_cm-1": 85, "symmetry": "B3g", "allowed_in": "Raman", "gruneisen_parameter": null, "slope_cm-1_per_GPa": null, "kinetic_energy_and_motion": "O 81%, V 18%; turns VO₄ groups"}, {"frequency_cm-1": 88, "symmetry": "B1g", "allowed_in": "Raman", "gruneisen_parameter": null, "slope_cm-1_per_GPa": null, "kinetic_energy_and_motion": "O 79%, V 20%"}, {"frequency_cm-1": 108, "symmetry": "Ag", "allowed_in": "Raman", "gruneisen_parameter": null, "slope_cm-1_per_GPa": null, "kinetic_energy_and_motion": "Nb 53%, V 29%, O 18%"}, {"frequency_cm-1": 123, "symmetry": "B3g", "allowed_in": "Raman", "gruneisen_parameter": null, "slope_cm-1_per_GPa": null, "kinetic_energy_and_motion": "O 96%; turns VO₄ groups"}, {"frequency_cm-1": 134, "symmetry": "Ag", "allowed_in": "Raman", "gruneisen_parameter": null, "slope_cm-1_per_GPa": null, "kinetic_energy_and_motion": "O 73%, Nb 16%"}, {"frequency_cm-1": 146, "symmetry": "Au", "allowed_in": "neither Raman nor infrared", "gruneisen_parameter": null, "slope_cm-1_per_GPa": null, "kinetic_energy_and_motion": "O 95%; turns VO₄ groups"}, {"frequency_cm-1": 151, "symmetry": "B1u", "allowed_in": "infrared", "gruneisen_parameter": null, "slope_cm-1_per_GPa": null, "kinetic_energy_and_motion": "Nb 53%, O 40%"}, {"frequency_cm-1": 153, "symmetry": "B2u", "allowed_in": "infrared", "gruneisen_parameter": null, "slope_cm-1_per_GPa": null, "kinetic_energy_and_motion": "O 100%"}, {"frequency_cm-1": 163, "symmetry": "Au", "allowed_in": "neither Raman nor infrared", "gruneisen_parameter": null, "slope_cm-1_per_GPa": null, "kinetic_energy_and_motion": "O 96%"}, {"frequency_cm-1": 169, "symmetry": "B1u", "allowed_in": "infrared", "gruneisen_parameter": null, "slope_cm-1_per_GPa": null, "kinetic_energy_and_motion": "O 86%"}, {"frequency_cm-1": 175, "symmetry": "B2u", "allowed_in": "infrared", "gruneisen_parameter": null, "slope_cm-1_per_GPa": null, "kinetic_energy_and_motion": "O 91%"}, {"frequency_cm-1": 181, "symmetry": "B3u", "allowed_in": "infrared", "gruneisen_parameter": null, "slope_cm-1_per_GPa": null, "kinetic_energy_and_motion": "O 94%"}, {"frequency_cm-1": 181, "symmetry": "B2g", "allowed_in": "Raman", "gruneisen_parameter": null, "slope_cm-1_per_GPa": null, "kinetic_energy_and_motion": "Nb 36%, V 35%, O 30%; shifts VO₄ groups"}, {"frequency_cm-1": 192, "symmetry": "B3u", "allowed_in": "infrared", "gruneisen_parameter": null, "slope_cm-1_per_GPa": null, "kinetic_energy_and_motion": "Nb 50%, O 46%"}, {"frequency_cm-1": 200, "symmetry": "B3g", "allowed_in": "Raman", "gruneisen_parameter": null, "slope_cm-1_per_GPa": null, "kinetic_energy_and_motion": "O 83%"}, {"frequency_cm-1": 212, "symmetry": "Ag", "allowed_in": "Raman", "gruneisen_parameter": null, "slope_cm-1_per_GPa": null, "kinetic_energy_and_motion": "O 86%; turns VO₄ groups"}, {"frequency_cm-1": 214, "symmetry": "B1u", "allowed_in": "infrared", "gruneisen_parameter": null, "slope_cm-1_per_GPa": null, "kinetic_energy_and_motion": "Nb 51%, O 45%"}, {"frequency_cm-1": 219, "symmetry": "B1g", "allowed_in": "Raman", "gruneisen_parameter": null, "slope_cm-1_per_GPa": null, "kinetic_energy_and_motion": "O 88%"}, {"frequency_cm-1": 233, "symmetry": "B3u", "allowed_in": "infrared", "gruneisen_parameter": null, "slope_cm-1_per_GPa": null, "kinetic_energy_and_motion": "O 59%, Nb 37%"}, {"frequency_cm-1": 242, "symmetry": "B2g", "allowed_in": "Raman", "gruneisen_parameter": null, "slope_cm-1_per_GPa": null, "kinetic_energy_and_motion": "O 54%, V 25%, Nb 21%"}, {"frequency_cm-1": 257, "symmetry": "Au", "allowed_in": "neither Raman nor infrared", "gruneisen_parameter": null, "slope_cm-1_per_GPa": null, "kinetic_energy_and_motion": "O 96%"}, {"frequency_cm-1": 260, "symmetry": "B3u", "allowed_in": "infrared", "gruneisen_parameter": null, "slope_cm-1_per_GPa": null, "kinetic_energy_and_motion": "O 89%"}, {"frequency_cm-1": 260, "symmetry": "B1u", "allowed_in": "infrared", "gruneisen_parameter": null, "slope_cm-1_per_GPa": null, "kinetic_energy_and_motion": "O 84%"}, {"frequency_cm-1": 262, "symmetry": "B2u", "allowed_in": "infrared", "gruneisen_parameter": null, "slope_cm-1_per_GPa": null, "kinetic_energy_and_motion": "O 100%; bends VO₄ groups"}, {"frequency_cm-1": 268, "symmetry": "Ag", "allowed_in": "Raman", "gruneisen_parameter": null, "slope_cm-1_per_GPa": null, "kinetic_energy_and_motion": "O 52%, Nb 26%, V 22%"}, {"frequency_cm-1": 285, "symmetry": "B1u", "allowed_in": "infrared", "gruneisen_parameter": null, "slope_cm-1_per_GPa": null, "kinetic_energy_and_motion": "O 91%"}, {"frequency_cm-1": 299, "symmetry": "B1g", "allowed_in": "Raman", "gruneisen_parameter": null, "slope_cm-1_per_GPa": null, "kinetic_energy_and_motion": "Nb 89%"}, {"frequency_cm-1": 299, "symmetry": "B2g", "allowed_in": "Raman", "gruneisen_parameter": null, "slope_cm-1_per_GPa": null, "kinetic_energy_and_motion": "O 58%, Nb 40%"}, {"frequency_cm-1": 302, "symmetry": "B3g", "allowed_in": "Raman", "gruneisen_parameter": null, "slope_cm-1_per_GPa": null, "kinetic_energy_and_motion": "Nb 90%"}, {"frequency_cm-1": 307, "symmetry": "B3u", "allowed_in": "infrared", "gruneisen_parameter": null, "slope_cm-1_per_GPa": null, "kinetic_energy_and_motion": "O 81%, V 19%"}, {"frequency_cm-1": 312, "symmetry": "B2u", "allowed_in": "infrared", "gruneisen_parameter": null, "slope_cm-1_per_GPa": null, "kinetic_energy_and_motion": "O 100%"}, {"frequency_cm-1": 314, "symmetry": "Au", "allowed_in": "neither Raman nor infrared", "gruneisen_parameter": null, "slope_cm-1_per_GPa": null, "kinetic_energy_and_motion": "O 89%; bends VO₄ groups"}, {"frequency_cm-1": 318, "symmetry": "B1u", "allowed_in": "infrared", "gruneisen_parameter": null, "slope_cm-1_per_GPa": null, "kinetic_energy_and_motion": "O 73%, V 24%"}, {"frequency_cm-1": 320, "symmetry": "Ag", "allowed_in": "Raman", "gruneisen_parameter": null, "slope_cm-1_per_GPa": null, "kinetic_energy_and_motion": "Nb 66%, O 23%"}, {"frequency_cm-1": 332, "symmetry": "B3g", "allowed_in": "Raman", "gruneisen_parameter": null, "slope_cm-1_per_GPa": null, "kinetic_energy_and_motion": "O 95%; bends VO₄ groups"}, {"frequency_cm-1": 333, "symmetry": "B2g", "allowed_in": "Raman", "gruneisen_parameter": null, "slope_cm-1_per_GPa": null, "kinetic_energy_and_motion": "O 58%, Nb 31%"}, {"frequency_cm-1": 348, "symmetry": "B1g", "allowed_in": "Raman", "gruneisen_parameter": null, "slope_cm-1_per_GPa": null, "kinetic_energy_and_motion": "O 83%; bends VO₄ groups"}, {"frequency_cm-1": 354, "symmetry": "Ag", "allowed_in": "Raman", "gruneisen_parameter": null, "slope_cm-1_per_GPa": null, "kinetic_energy_and_motion": "O 80%; bends VO₄ groups"}, {"frequency_cm-1": 355, "symmetry": "B1g", "allowed_in": "Raman", "gruneisen_parameter": null, "slope_cm-1_per_GPa": null, "kinetic_energy_and_motion": "O 83%; bends VO₄ groups"}, {"frequency_cm-1": 359, "symmetry": "B2g", "allowed_in": "Raman", "gruneisen_parameter": null, "slope_cm-1_per_GPa": null, "kinetic_energy_and_motion": "O 71%, Nb 19%; bends VO₄ groups"}, {"frequency_cm-1": 366, "symmetry": "B3u", "allowed_in": "infrared", "gruneisen_parameter": null, "slope_cm-1_per_GPa": null, "kinetic_energy_and_motion": "O 82%, V 17%"}, {"frequency_cm-1": 368, "symmetry": "Ag", "allowed_in": "Raman", "gruneisen_parameter": null, "slope_cm-1_per_GPa": null, "kinetic_energy_and_motion": "O 68%, V 21%; bends VO₄ groups"}, {"frequency_cm-1": 370, "symmetry": "B3g", "allowed_in": "Raman", "gruneisen_parameter": null, "slope_cm-1_per_GPa": null, "kinetic_energy_and_motion": "O 74%, V 26%; bends VO₄ groups"}, {"frequency_cm-1": 377, "symmetry": "B1u", "allowed_in": "infrared", "gruneisen_parameter": null, "slope_cm-1_per_GPa": null, "kinetic_energy_and_motion": "O 96%"}, {"frequency_cm-1": 378, "symmetry": "Au", "allowed_in": "neither Raman nor infrared", "gruneisen_parameter": null, "slope_cm-1_per_GPa": null, "kinetic_energy_and_motion": "O 81%, V 19%; bends VO₄ groups"}, {"frequency_cm-1": 381, "symmetry": "B2u", "allowed_in": "infrared", "gruneisen_parameter": null, "slope_cm-1_per_GPa": null, "kinetic_energy_and_motion": "O 71%, V 29%; bends VO₄ groups"}, {"frequency_cm-1": 383, "symmetry": "B2g", "allowed_in": "Raman", "gruneisen_parameter": null, "slope_cm-1_per_GPa": null, "kinetic_energy_and_motion": "O 53%, Nb 32%, V 15%; bends VO₄ groups"}, {"frequency_cm-1": 391, "symmetry": "Ag", "allowed_in": "Raman", "gruneisen_parameter": null, "slope_cm-1_per_GPa": null, "kinetic_energy_and_motion": "O 78%, V 21%; bends VO₄ groups"}, {"frequency_cm-1": 397, "symmetry": "B3u", "allowed_in": "infrared", "gruneisen_parameter": null, "slope_cm-1_per_GPa": null, "kinetic_energy_and_motion": "O 74%, V 25%; bends VO₄ groups"}, {"frequency_cm-1": 406, "symmetry": "B1u", "allowed_in": "infrared", "gruneisen_parameter": null, "slope_cm-1_per_GPa": null, "kinetic_energy_and_motion": "O 63%, V 36%; bends VO₄ groups"}, {"frequency_cm-1": 413, "symmetry": "B3u", "allowed_in": "infrared", "gruneisen_parameter": null, "slope_cm-1_per_GPa": null, "kinetic_energy_and_motion": "O 77%, V 17%; bends VO₄ groups"}, {"frequency_cm-1": 427, "symmetry": "B2g", "allowed_in": "Raman", "gruneisen_parameter": null, "slope_cm-1_per_GPa": null, "kinetic_energy_and_motion": "O 49%, V 47%; bends VO₄ groups"}, {"frequency_cm-1": 431, "symmetry": "B1u", "allowed_in": "infrared", "gruneisen_parameter": null, "slope_cm-1_per_GPa": null, "kinetic_energy_and_motion": "O 59%, Nb 28%; bends VO₄ groups"}, {"frequency_cm-1": 521, "symmetry": "B2u", "allowed_in": "infrared", "gruneisen_parameter": null, "slope_cm-1_per_GPa": null, "kinetic_energy_and_motion": "O 98%; stretches Nb–O"}, {"frequency_cm-1": 522, "symmetry": "Au", "allowed_in": "neither Raman nor infrared", "gruneisen_parameter": null, "slope_cm-1_per_GPa": null, "kinetic_energy_and_motion": "O 97%; stretches Nb–O"}, {"frequency_cm-1": 636, "symmetry": "B1u", "allowed_in": "infrared", "gruneisen_parameter": null, "slope_cm-1_per_GPa": null, "kinetic_energy_and_motion": "O 77%, V 22%; stretches V–O antisymmetrically"}, {"frequency_cm-1": 642, "symmetry": "B3u", "allowed_in": "infrared", "gruneisen_parameter": null, "slope_cm-1_per_GPa": null, "kinetic_energy_and_motion": "O 77%, V 23%; stretches Nb–O"}, {"frequency_cm-1": 692, "symmetry": "Ag", "allowed_in": "Raman", "gruneisen_parameter": null, "slope_cm-1_per_GPa": null, "kinetic_energy_and_motion": "O 57%, V 39%; stretches V–O antisymmetrically"}, {"frequency_cm-1": 698, "symmetry": "B3u", "allowed_in": "infrared", "gruneisen_parameter": null, "slope_cm-1_per_GPa": null, "kinetic_energy_and_motion": "O 60%, V 37%; stretches V–O antisymmetrically"}, {"frequency_cm-1": 710, "symmetry": "B1u", "allowed_in": "infrared", "gruneisen_parameter": null, "slope_cm-1_per_GPa": null, "kinetic_energy_and_motion": "O 64%, V 34%; stretches V–O antisymmetrically"}, {"frequency_cm-1": 743, "symmetry": "B2g", "allowed_in": "Raman", "gruneisen_parameter": null, "slope_cm-1_per_GPa": null, "kinetic_energy_and_motion": "O 64%, V 34%; stretches V–O antisymmetrically"}, {"frequency_cm-1": 755, "symmetry": "Ag", "allowed_in": "Raman", "gruneisen_parameter": null, "slope_cm-1_per_GPa": null, "kinetic_energy_and_motion": "O 67%, V 31%; stretches V–O antisymmetrically"}, {"frequency_cm-1": 761, "symmetry": "B2u", "allowed_in": "infrared", "gruneisen_parameter": null, "slope_cm-1_per_GPa": null, "kinetic_energy_and_motion": "O 63%, V 36%; stretches V–O antisymmetrically"}, {"frequency_cm-1": 767, "symmetry": "B3g", "allowed_in": "Raman", "gruneisen_parameter": null, "slope_cm-1_per_GPa": null, "kinetic_energy_and_motion": "O 61%, V 37%; stretches V–O antisymmetrically"}, {"frequency_cm-1": 776, "symmetry": "Au", "allowed_in": "neither Raman nor infrared", "gruneisen_parameter": null, "slope_cm-1_per_GPa": null, "kinetic_energy_and_motion": "O 63%, V 35%; stretches V–O antisymmetrically"}, {"frequency_cm-1": 778, "symmetry": "B1g", "allowed_in": "Raman", "gruneisen_parameter": null, "slope_cm-1_per_GPa": null, "kinetic_energy_and_motion": "O 62%, V 36%; stretches V–O antisymmetrically"}, {"frequency_cm-1": 956, "symmetry": "B2g", "allowed_in": "Raman", "gruneisen_parameter": null, "slope_cm-1_per_GPa": null, "kinetic_energy_and_motion": "O 95%; stretches V–O"}, {"frequency_cm-1": 959, "symmetry": "B3u", "allowed_in": "infrared", "gruneisen_parameter": null, "slope_cm-1_per_GPa": null, "kinetic_energy_and_motion": "O 100%; stretches V–O symmetrically"}, {"frequency_cm-1": 972, "symmetry": "B1u", "allowed_in": "infrared", "gruneisen_parameter": null, "slope_cm-1_per_GPa": null, "kinetic_energy_and_motion": "O 94%; stretches V–O symmetrically"}, {"frequency_cm-1": 1003, "symmetry": "Ag", "allowed_in": "Raman", "gruneisen_parameter": null, "slope_cm-1_per_GPa": null, "kinetic_energy_and_motion": "O 99%; stretches V–O symmetrically"}, {"frequency_cm-1": 1029, "symmetry": "B2g", "allowed_in": "Raman", "gruneisen_parameter": null, "slope_cm-1_per_GPa": null, "kinetic_energy_and_motion": "O 84%, V 16%; stretches V–O antisymmetrically"}, {"frequency_cm-1": 1038, "symmetry": "B1u", "allowed_in": "infrared", "gruneisen_parameter": null, "slope_cm-1_per_GPa": null, "kinetic_energy_and_motion": "O 91%; stretches V–O antisymmetrically"}, {"frequency_cm-1": 1046, "symmetry": "B3u", "allowed_in": "infrared", "gruneisen_parameter": null, "slope_cm-1_per_GPa": null, "kinetic_energy_and_motion": "O 88%; stretches V–O antisymmetrically"}], "bulk_modulus_GPa": 115, "percent_change_of_axes_for_1_percent_of_volume": {"a": 0.29, "b": 0.29, "c": 0.42}}, "structure": {"cell": {"a": 11.901, "b": 5.557, "c": 6.983}, "sites": [["Nb", "4c", 0.0588, 0.25, 0.1564], ["V", "4c", 0.346, 0.25, 0.9704], ["O", "4a", 0, 0, 0], ["O", "4c", 0.2045, 0.25, 0.0285], ["O", "4c", 0.4235, 0.25, 0.1773], ["O", "8d", 0.1237, 0.5012, 0.3425]], "relaxed_in": "r²SCAN", "starting_structure": "a calculated one from the Materials Cloud three-dimensional crystals database, as copied in the data set Massive Atomic Diversity"}, "ground_state": {"method": "r²SCAN", "program": "dft", "energy_above_hull_meV_per_atom": 0, "magnetic_order": "none"}, "notes_on_the_results": {"notes": ["The line at 212 cm⁻¹ moves too unevenly on the two sides to have a single slope. Squeezing and stretching give Grüneisen parameters of 1.82 and 1.04. Any other figure for such a line is the mean of the two sides', and counts as no value.", "The line at 22 cm⁻¹ would turn imaginary within the range of volume, so its slope holds only close to the relaxed crystal.", "An imaginary frequency means that in r²SCAN the crystal would distort along that vibration. Moving the atoms along the vibration at 39i cm⁻¹ would lower the space group to P2_12_12_1.", "No shift counts as a value, since the structure is unstable as calculated.", "Its harmonic spectrum, by frozen waves, has a mode of 38i cm⁻¹ at Γ, so the crystal may distort at 0 K, and all of this is for the undistorted structure."]}, "run_times": {"this_property": ["r²SCAN relaxation in a fixed cell, 8 runs (28 atoms, 80 k-points): from 20 s (4 steps) to 47 s (6 steps) on 16 vCPUs (AMD EPYC), summing to 4.3 min.", "r²SCAN DFPT Γ-point phonons with their ground state, 3 runs (28 atoms, 36 k-points): 96 s to 3.0 min each on 16 vCPUs (AMD EPYC), summing to 7.6 min.", "Together these used 3.2 vCPU-hours."]}}